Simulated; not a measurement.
{"formula": "PdU2S4", "space_group": "Fdd2", "property": "magnetic ordering temperature, exchange couplings and magnons", "method": {"name": "r²SCAN fit to collinear orders' energies, with a classical Monte Carlo", "program": "The DFT code and UppASD 6.0.2", "known_error": "Our tests had too few crystals with such spins to give its error."}, "notes": ["The couplings are from the energies of collinear orders, with the relaxed crystal held. 34 runs were made, in cells of up to 28 atoms. The k-meshes have 36 to 75 points.", "The Curie–Weiss temperature is much rougher than an ordering temperature, and can have the wrong sign where couplings compete.", "With the same couplings, quantum spins S would have mean-field and Curie–Weiss temperatures (S + 1)/S times as large as these classical ones.", "The remaining notes are on the crystal's structure and ground state.", "A partly filled 5f shell has several states in r²SCAN, and a calculation can end in one that is up to 0.1 eV per atom above the lowest, with another gap and another ranking of the magnetic orders.", "The ground state's moments on uranium are the spins alone, without the orbital moments that spin–orbit coupling brings. The real moments on uranium, and their order, may be quite different, or they may vanish.", "r²SCAN puts the filled 5f levels of uranium too high and the empty ones too low, so the real gap may be much wider than r²SCAN's.", "With spin–orbit coupling a gap in r²SCAN is usually too narrow, so it needn't be nearer the real one than the gap without.", "r²SCAN can choose the wrong magnetic order, or give one to a crystal that really has none."], "caution": "Some of these results are doubtful; see the notes after them.", "values": {"curie_temperature_K": null}, "structure": {"cell": {"a": 10.788, "b": 13.202, "c": 8.473}, "sites": [["Pd", "8a", 0, 0, 0], ["U", "16b", 0.0452, 0.2255, 0.8902], ["S", "16b", 0.0295, 0.1258, 0.6029], ["S", "16b", 0.0828, 0.1388, 0.1846]], "relaxed_in": "r²SCAN", "starting_structure": "a measured one from the Crystallography Open Database"}, "ground_state": {"method": "r²SCAN", "program": "dft", "energy_above_hull_meV_per_atom": 0, "magnetic_order": "ferromagnetic"}, "notes_on_the_results": {"notes": ["The fit is too poor for any of the figures below to be given as a value. Such a misfit comes from couplings of more than two spins, from orbitals that are filled differently in different orders, or from longer couplings than could be fitted.", "They are fitted to E = −Σ J e·e over pairs of unit vectors, so a positive J favours parallel spins. There are 7 couplings, out to 6.0 Å, which take in those of longer bonds. Of the couplings, 3 are too small to tell from none, and taken as none. The fit misses the energies by 1.5 meV per spin, where those energies span 19 meV per spin. The spins are U 2.0 μB, by the orders' net moments. Spin–orbit coupling is left out, and the functional describes the f moments of U badly, so what follows may be far from the truth.", "The chief couplings in meV, each with the first atom's number of such neighbours: U–U +2.84 (2 at 4.34 Å), +2.55 (2 at 4.40 Å), +1.23 (2 at 5.23 Å), +3.05 (1 at 6.03 Å).", "All of one atom's couplings add up to: U +16.3 meV.", "In the model this order is stable against every small turn, so no spiral, canting or other order lies lower.", "In a classical Monte Carlo (UppASD) it orders at 47 K, against 63 K in mean field. The Curie–Weiss temperature is +63 K.", "Magnons, by UppASD's linear spin-wave theory without anisotropy: their band is 33 meV wide, and the stiffness D of ħω = Dq² is 54 meV Å², the geometric mean of three principal values that run from 30 to 82. That is an exchange stiffness A of 0.57 pJ/m."]}, "run_times": {"this_property": ["r²SCAN single point, 33 runs (spin-polarised): from 4.5 min (14 atoms, 75 k-points) to 71 min (28 atoms, 40 k-points) on 16 vCPUs (AMD EPYC), summing to 13 h.", "r²SCAN single point (14 atoms, 75 k-points, spin-polarised): 6.8 min on 4 vCPUs (AMD EPYC).", "r²SCAN single point, with its SCF unconverged, 6 runs (28 atoms, spin-polarised): from 4.9 min (48 k-points) to 52 min (40 k-points) on 16 vCPUs (AMD EPYC), summing to 97 min.", "UppASD, classical Heisenberg Monte Carlo temperature scan with the model's ground state and spin waves (4 spins and 14 couplings per cell, supercells of some thousands of spins): 26 s on 16 vCPUs (AMD EPYC).", "Together these used 230 vCPU-hours."]}}